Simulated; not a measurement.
{"formula": "NaCaRhH6", "space_group": "F-43m", "property": "refractive index and optical absorption", "method": {"name": "r²SCAN by independent particles, moved to HSE06's gap, without excitons, local fields, phonons or spin–orbit coupling", "program": "dft", "known_error": "In our tests on 54 crystals with direct gaps over 1.2 eV, it missed the refractive index measured below the gap by 3% on average, while Abbe numbers were about a quarter too high, and absorption near the edge was often only half the measured."}, "notes": ["If this gap lies between the filled and the empty d levels of Rh, excitations within that shell can absorb light far below it.", "The onsets share the error of HSE06's gap. In our tests on 13 compounds of Ru, Rh or Os without moments, to which it gave under 2.3 eV, HSE06's gap was always wider than the measured one, by 0.35 eV on average.", "The remaining notes are on the crystal's structure and ground state.", "The gap in r²SCAN is typically 20 to 30% too narrow, by our tests."], "caution": "Some of these results are doubtful; see the notes after them.", "structure": {"cell": {"a": 7.16}, "sites": [["Na", "4a", 0, 0, 0], ["Ca", "4b", 0.5, 0.5, 0.5], ["Rh", "4c", 0.25, 0.25, 0.25], ["H", "24g", 0.0193, 0.25, 0.25]], "relaxed_in": "r²SCAN", "starting_structure": "a calculated one, made by putting other elements into a structure from the Materials Project or the Crystallography Open Database and relaxing it with the learned potential PET-OMat"}, "values": {"refractive_index_at_long_wavelengths": 1.95, "electronic_permittivity": 3.82, "refractive_index_at_589_nm": 2.0, "abbe_number": 27, "onset_of_direct_absorption_at_1_per_μm_eV": 5.09, "onset_above_band_gap_eV": 0.89, "onset_of_direct_absorption_at_10_per_μm_eV": 5.37, "direct_absorption_at_589_nm_per_μm": 0, "efficiency_of_an_ideal_solar_cell_0.5_μm_thick_by_direct_absorption_percent": 0.0}, "ground_state": {"method": "r²SCAN", "program": "dft", "energy_above_hull_meV_per_atom": 0, "magnetic_order": "none"}, "notes_on_the_results": {"notes": ["Every transition is moved up by 1.20 eV, which makes the least direct gap 4.75 eV, as in HSE06. The band gap in HSE06 is 4.20 eV, and without phonons nothing is absorbed between the two.", "The transition across r²SCAN's least direct gap, at X, is weak: its Kane energy 2|p|²/m is 0.07 eV, as a mean over polarisations. That is summed over the 2 transitions within about 0.03 eV of the lowest. The first transition at that point whose mean Kane energy is 1 eV or more lies 0.58 eV higher.", "Direct absorption that is under 1 per μm, but can still matter in a thick piece, begins at the least direct gap of 4.75 eV.", "Up to 12 eV, the mean ε₂, smoothed by 0.1 eV, has 5 peaks, of which the lowest in energy and the most prominent are 5.2 at 6.1 eV, 8.6 at 6.7 eV, 5.7 at 8.0 eV and 4.8 at 11.5 eV.", "Spin–orbit coupling, which is left out, narrows the band gap by 0.06 eV, and may move the onsets by as much."]}, "run_times": {"this_property": ["HSE06 single point (9 atoms, 4×4×4 k-mesh): 6 s on 16 vCPUs (AMD EPYC).", "r²SCAN single point with independent-particle optics (9 atoms, 6×6×6 k-mesh, 54 bands, k·p interpolation between the k-points): 13 s on 4 vCPUs (AMD EPYC).", "r²SCAN single point with independent-particle optics (9 atoms, 6×6×6 k-mesh, 1 k-point for the optics, 25 empty bands): 5 s on 4 vCPUs (AMD EPYC).", "Together these used 2.8 vCPU-minutes."]}}